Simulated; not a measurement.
{"formula": "Mg8Ag2Ga", "space_group": "Immm", "property": "plasma frequency and Fermi velocity", "method": {"name": "r²SCAN", "program": "The DFT code and BoltzTraP2 26.3.1", "known_error": "In our tests on 28 metals, its plasma frequencies missed the measured ones by 13% in the median and were mostly too high, most of all in the magnets Fe and FeSn, at 1.7 and 2.6 times the measured."}, "notes": ["BoltzTraP2 interpolated the bands from 2071 irreducible k-points. The sums over the Fermi surface are at 300 K, without spin–orbit coupling. The plasma frequency is Drude's, unscreened. All electrons are taken to have one mean free path λ, which isn't calculated. Correlations that make electrons heavier are left out."], "caution": "The crystal's structure or ground state is in some doubt; see the notes after the results.", "values": {"plasma_frequency_eV": 5.61, "rms_fermi_velocity_1e5_m_per_s": 9.37, "resistivity_times_mean_free_path_1e-16_ohm_m2": 15.5, "lowest_plasma_frequency_eV": 5.19, "highest_plasma_frequency_eV": 6.15, "resistivity_times_mean_free_path_along_best_axis_1e-16_ohm_m2": 13.2, "resistivity_times_mean_free_path_along_worst_axis_1e-16_ohm_m2": 17.1}, "structure": {"cell": {"a": 4.659, "b": 6.816, "c": 13.998}, "sites": [["Mg", "4g", 0, 0.2805, 0], ["Mg", "4i", 0, 0, 0.1677], ["Mg", "8l", 0, 0.2305, 0.3459], ["Ag", "4j", 0.5, 0, 0.32], ["Ga", "2b", 0, 0.5, 0.5]], "relaxed_in": "r²SCAN", "starting_structure": "a calculated one from the Alexandria database"}, "ground_state": {"method": "r²SCAN", "program": "dft", "energy_above_hull_meV_per_atom": 27, "magnetic_order": "none"}, "notes_on_the_results": {"notes": ["The plasma frequency is 6.15 eV along a, 5.44 along c and 5.19 along b, with a root mean square of 5.61. On their own k-mesh, these sums have 0.28 states per eV and atom at the Fermi level.", "The resistivity times λ is 13.2 × 10⁻¹⁶ Ω m² along a, 16.8 along c and 17.1 along b, with a harmonic mean of 15.5.", "The remaining notes are on the crystal's structure and ground state.", "The crystal's relaxation moved far from the starting structure.", "The crystal's relaxation began in space group C2/m with 11 atoms in the primitive cell, and ended within 0.03 Å of the higher symmetry of space group Immm."]}, "run_times": {"this_property": ["r²SCAN single point with band energies, 8 runs (11 atoms, 192 k-points): from 9 s (bands at 94 k-points) to 29 s (bands at 1,035 k-points) on 16 vCPUs (AMD EPYC), summing to 2.5 min.", "BoltzTraP2, band interpolation and Boltzmann transport, 4 runs (11 atoms, 6 bands): from 11 s (94 irreducible k-points) to 28 s (2,071 irreducible k-points) on 4 vCPUs (AMD EPYC), summing to 62 s.", "Together these used 43 vCPU-minutes."]}}